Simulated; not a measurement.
{"formula": "Au2TeSe", "space_group": "Cm", "property": "orbital make-up of the electronic states", "method": {"name": "r²SCAN+rVV10, with Löwdin's projections of the states", "program": "our DFT code", "known_error": "In our tests on 61 crystals, our DFT code and VASP agreed within 0.05 eV on a centre and 1 point on a share nine times in ten, but another choice of orbitals often changes a share by 10 to 60% of itself, and typically moves a centre by 0.1 eV, or by 0.3 for an early metal's d and 0.7 for a metal's p."}, "notes": ["Our DFT code projects the states on free atoms' orbitals, made orthogonal by Löwdin's method, and our own script averages over energy, so counts and shares are approximate.", "A shell's centre is the mean energy of the middle 80% of its filled states, over all its element's atoms, and its marks are the means around their 10% and 90% points. Its count includes its share of the bonds, so a formally empty shell has one too.", "Energies are from the Fermi level, and states are counted down to −12 eV, or −17 for Te 5s, Te 5p and Se 4p. A shell may have gaps between its marks, so its centre is a mean and needn't be a level. Weight in a distant band can pull a mark far out, and the centre too.", "Densities of states are of both spins, and are converged to about 5%, except beside narrow peaks and in dips. Those at the Fermi level are averaged over about 0.1 eV, so beside a steep edge they take in its tail.", "The rest of the states lies in shells that aren't named, such as most elements' outer s, or in no orbital, as between the atoms. Most metals' empty p shells aren't projected on, so their neighbours' counts and shares take in part of that weight.", "These states are calculated without spin–orbit coupling, which would split Au 5d, Se 4p and Te 5p."], "structure": {"cell": {"a": 8.154, "b": 3.872, "c": 6.601, "beta": 108.27}, "sites": [["Au", "2a", 0, 0, 0], ["Au", "2a", 0.4998, 0, 0.4803], ["Te", "2a", 0.176, 0, 0.7325], ["Se", "2a", 0.8364, 0, 0.2561]], "relaxed_in": "r²SCAN+rVV10", "starting_structure": "a calculated one from the Open Quantum Materials Database"}, "values": {"filled_shells": {"Au 5d": {"electrons_per_atom": 9.5, "centre_eV": -4.18, "lower_mark_eV": -6.0, "upper_mark_eV": -2.6}, "Te 5s": {"electrons_per_atom": 1.9, "centre_eV": -11.76, "lower_mark_eV": -12.4, "upper_mark_eV": -6.1}, "Te 5p": {"electrons_per_atom": 4.2, "centre_eV": -3.5, "lower_mark_eV": -6.4, "upper_mark_eV": -1.0}, "Se 4p": {"electrons_per_atom": 4.5, "centre_eV": -3.53, "lower_mark_eV": -6.4, "upper_mark_eV": -1.1}}, "states_at_the_fermi_level_per_eV_per_atom": 0.16, "mean_states_per_eV_per_atom_in_ranges_from_the_fermi_level": {"−1.5 to 0 eV": 0.44, "−0.3 to 0 eV": 0.16, "0 to 0.3 eV": 0.15, "0 to 1.5 eV": 0.31}, "shares_at_the_fermi_level_percent": {"Te 5p": 39, "Se 4p": 30, "Au 5d": 20, "Te 5s": 1, "the rest": 10}, "states_at_the_fermi_level_per_eV_per_atom_of_its_element": {"Au 5d": 0.063, "Te 5s": 0.007, "Te 5p": 0.25, "Se 4p": 0.19}}, "ground_state": {"method": "r²SCAN+rVV10", "program": "our DFT code", "energy_above_hull_meV_per_atom": 9, "magnetic_order": "none"}, "notes_on_the_results": {"notes": ["Within 1.5 eV of the Fermi level the density of states, per eV and atom and averaged over about 0.1 eV, is highest (1.06) at −1.35 eV. Within 1.5 eV of the Fermi level it is lowest (0.15) at +0.20 eV."]}, "run_times": {"this_property": ["Our DFT code, r²SCAN+rVV10 single point with density of states (4 atoms, 600 k-points, 3,971-point k-mesh for the density of states): 44 s on 16 vCPUs (AMD EPYC)."]}}